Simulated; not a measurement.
{"formula": "Rh2NiSb", "space_group": "I4/mmm", "property": "relaxed structure and formation energy", "method": {"name": "r²SCAN", "program": "dft", "known_error": "On magnetic metals in our tests, it missed measured formation enthalpies by 0.08 eV per atom and volumes by 2% on average. Its competing phases and elements may have used any of our builds. Put on one zero, their energies agreed within 0.13 meV per atom in nine of ten, but about one magnetic run in fifty ended in another state."}, "notes": ["A learned potential took the relaxation's first steps, and DFT finished it. No distortion of lower symmetry was looked for, except any that an order of spins or orbitals brings, so the crystal may be unstable against one.", "The values with spin–orbit coupling rest on a further run, with no atom moved and the spins started along c. All the others leave it out.", "The hull is built from a list of measured and predicted phases of these elements, in the same method. Most of those were relaxed by a learned potential and then loosely by DFT, which in a few left the potential's cell as it was.", "In our tests the cohesive energies of 22 transition metals missed by 0.4 eV per atom on average, and a compound carries its elements' errors in proportion.", "The states at the Fermi level are averaged over about 0.1 eV.", "The formation energy is relative to fcc Rh, ferromagnetic fcc Ni and rhombohedral Sb.", "Our list of phases has no other structure of this formula, so none was compared.", "r²SCAN can give a metal moments that are too large, or that the real one lacks, and can choose the wrong order."], "caution": "Some of these results are doubtful; see the notes after them.", "values": {"formation_energy_eV_per_atom": -0.259, "energy_above_hull_meV_per_atom": 23, "cohesive_energy_eV_per_atom": 4.78, "band_gap_eV": 0.0, "states_at_fermi_level_per_eV_per_atom": 0.69, "unenhanced_sommerfeld_coefficient_mJ_per_K2_per_mol_of_atoms": 1.62, "density_g_per_cm3": 11.12, "volume_Å3_per_atom": 14.42, "magnetic_order": "antiferromagnetic", "kind_of_order_is_decided_in_this_method": true, "net_moment_μB_per_formula_unit": 0.0, "formation_energy_with_spin_orbit_eV_per_atom": -0.252, "band_gap_with_spin_orbit_eV": 0.0, "states_at_fermi_level_with_spin_orbit_per_eV_per_atom": 0.7, "dimensions_of_bonding": 3, "is_polar": false, "nearest_neighbours_Å": {"Rh–Ni": 2.68, "Rh–Sb": 2.68}, "neighbours": {"Rh": "4 Ni at 2.68 Å, 4 Sb at 2.68 Å and 4 Rh at 2.85 Å [cuboctahedron]", "Ni": "8 Rh at 2.68 Å and 4 Sb at 2.85 Å [cuboctahedron]", "Sb": "8 Rh at 2.68 Å and 4 Ni at 2.85 Å [cuboctahedron]"}, "lowest_mixture_of_other_formulas": [{"formula": "Rh3Sb2", "space_group": "Cmcm", "share_of_atoms": 0.625, "formation_energy_eV_per_atom": -0.449, "structure_is_from": "our own calculations"}, {"formula": "Ni4Rh", "space_group": "I4/m", "share_of_atoms": 0.312, "formation_energy_eV_per_atom": -0.002, "structure_is_from": "Alexandria"}, {"formula": "Rh", "share_of_atoms": 0.062}], "energy_above_that_mixture_meV_per_atom": 23}, "structure": {"cell": {"a": 4.034, "c": 7.087}, "sites": [["Rh", "4d", 0, 0.5, 0.25], ["Ni", "2a", 0, 0, 0], ["Sb", "2b", 0, 0, 0.5]], "relaxed_in": "r²SCAN", "before_relaxation": {"source": "a calculated one from the Alexandria database", "space_group": "I4/mmm", "cell": {"a": 4.066, "c": 7.161}, "sites": [["Rh", "4d", 0, 0.5, 0.25], ["Ni", "2a", 0, 0, 0], ["Sb", "2b", 0, 0, 0.5]]}}, "notes_on_the_results": {"notes": ["The relaxed crystal is itself among the listed phases, one from Alexandria.", "In its magnetic order, a distortion strains the crystal by up to 0.2% and shifts atoms by up to 0.01 Å, which is averaged out in the structure that is given."]}, "run_times": {"relaxation_and_ground_state": ["The learned potential PET-OMat, first guess at the structure, which DFT may not use (4 atoms): 7 s on 4 vCPUs (AMD EPYC).", "r²SCAN single point, 9 runs: from 6 s (4 atoms, 576 k-points, light settings) to 31 s (16 atoms, 144 k-points, spin-polarised, light settings) on 4 vCPUs (AMD EPYC), summing to 2.4 min.", "r²SCAN single point, 6 runs (spin-polarised): from 13 s (16 atoms, 144 k-points, light settings) to 57 s (16 atoms, 1,152 k-points) on 16 vCPUs (AMD EPYC), summing to 2.7 min.", "r²SCAN relaxation (4 atoms, 9×9×9 k-mesh, spin-polarised, 4 steps): 16 s on 4 vCPUs (AMD EPYC).", "r²SCAN relaxation, 4 runs (spin-polarised): from 17 s (4 atoms, 4,608 k-points, 4 steps) to 23 s (16 atoms, 168 k-points, 5 steps) on 16 vCPUs (AMD EPYC), summing to 78 s.", "r²SCAN single point with band energies (16 atoms, 1,152 k-points, bands at 184 k-points, spin-polarised): 88 s on 16 vCPUs (AMD EPYC).", "r²SCAN single point with density of states (16 atoms, 72 k-points, 576-point k-mesh for the density of states, spin-polarised): 27 s on 16 vCPUs (AMD EPYC).", "r²SCAN+SOC single point with density of states (16 atoms, 72 k-points, 576-point k-mesh for the density of states): 97 s on 16 vCPUs (AMD EPYC).", "Together these used 2.2 vCPU-hours."]}}